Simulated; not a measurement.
{"formula": "RaPdO3", "space_group": "P6_3/mmc", "property": "relaxed structure and formation energy", "method": {"name": "r²SCAN", "program": "dft", "known_error": "On oxides and halides in our tests, it missed measured formation enthalpies by 0.07 eV per atom and volumes by 1% on average."}, "notes": ["A learned potential took the relaxation's first steps, and DFT finished it. No distortion of lower symmetry was looked for, except any that an order of spins or orbitals brings, so the crystal may be unstable against one.", "The values with spin–orbit coupling rest on a further run, with no atom moved. All the others leave it out.", "The hull is built from a list of measured and predicted phases of these elements, in the same method. Most of those were relaxed by a learned potential and then loosely by DFT, which in a few left the potential's cell as it was.", "In our tests the cohesive energies of 22 transition metals missed by 0.4 eV per atom on average, and a compound carries its elements' errors in proportion.", "The formation energy is relative to bcc Ra, fcc Pd (ferromagnetic in r²SCAN, unlike the real metal; the moments lower that metal by about 10 meV per Pd atom) and O₂ molecules.", "Nearly all the compounds of Ra from which the hull is built are copies of like elements' compounds, so a missing competing phase is likelier than usual.", "Radium has no stable isotope, so this crystal is radioactive.", "In our tests on compounds of Rh, Ir, Pd, Pt or Au with oxygen or a halogen, the gap in r²SCAN was typically 30 to 50% narrower than HSE06's, which may itself be too wide."], "values": {"formation_energy_eV_per_atom": -1.598, "energy_above_hull_meV_per_atom": 0, "cohesive_energy_eV_per_atom": 4.42, "band_gap_eV": 1.72, "gap_is_direct": false, "least_direct_gap_eV": 2.02, "density_g_per_cm3": 8.1, "volume_Å3_per_atom": 15.6, "magnetic_order": "none", "formation_energy_with_spin_orbit_eV_per_atom": -1.6, "band_gap_with_spin_orbit_eV": 1.66, "least_direct_gap_with_spin_orbit_eV": 1.93, "dimensions_of_bonding": 3, "is_polar": false, "nearest_neighbours_Å": {"Pd–O": 2.02, "Ra–O": 2.93}, "neighbours": {"Ra": "12 O (6 at 2.93 and 6 at 3.22 Å) [RaO₁₂ anticuboctahedron]", "Pd": "6 O at 2.02 Å [PdO₆ octahedron, angles 82 to 98°]", "O": "2 Pd at 2.02 Å (81° apart) and 4 Ra (2 at 2.93 and 2 at 3.22 Å)"}, "shortest_distances_of_other_pairs_Å": {"Pd–Pd": 2.63, "Ra–Pd": 3.62}, "lowest_mixture_of_other_formulas": [{"formula": "Ra6Pd5O15", "space_group": "R32", "share_of_atoms": 0.867, "formation_energy_eV_per_atom": -1.683, "structure_is_by_analogy": true}, {"formula": "PdO2", "space_group": "Pnnm", "share_of_atoms": 0.1, "formation_energy_eV_per_atom": -0.449, "structure_is_by_analogy": true}, {"formula": "O2", "space_group": "C2/m", "share_of_atoms": 0.033, "formation_energy_eV_per_atom": -0.028, "structure_is_from": "the Materials Project"}], "energy_above_that_mixture_meV_per_atom": -93}, "structure": {"cell": {"a": 5.848, "c": 5.267}, "sites": [["Ra", "2c", "1/3", "2/3", 0.25], ["Pd", "2a", 0, 0, 0], ["O", "6h", 0.8491, 0.6982, 0.25]], "relaxed_in": "r²SCAN", "before_relaxation": {"source": "a guess, made by putting other elements into another crystal's structure, with its cell estimated from like compounds, by learned potentials and a fit to DFT's volumes", "space_group": "P6_3/mmc", "cell": {"a": 5.789, "c": 5.29}, "sites": [["Ra", "2c", "1/3", "2/3", 0.25], ["Pd", "2a", 0, 0, 0], ["O", "6h", 0.8453, 0.6906, 0.25]]}}, "notes_on_the_results": {"notes": ["Through its 12 O, Ra shares faces with 8 Ra and 6 Pd, and corners with 6 Ra and 6 Pd. Through its 6 O, Pd shares faces with 6 Ra and 2 Pd, and corners with 6 Ra.", "Another structure of this formula, one built by analogy with a form of BaPdO₃, in space group P6_3mc, lies 5 meV per atom below the crystal, which counts as a tie, and has nearly the same volume.", "The relaxed crystal is itself among the listed phases, one built by analogy with a form of BaNiO₃.", "No moments survive from a start with parallel spins.", "The band gap is indirect, from Γ to a point near k = (0.49, 0, 0.36). The least direct gap lies at Γ. Here k is in the reciprocal axes of the conventional cell."]}, "run_times": {"relaxation_and_ground_state": ["The learned potential PET-MAD, first guess at the structure, which DFT may not use (10 atoms): 12 s on 4 vCPUs (AMD EPYC).", "r²SCAN single point, 3 runs (10 atoms): from 8 s (4×4×4 k-mesh) to 25 s (80 k-points, spin-polarised) on 4 vCPUs (Intel Xeon), summing to 52 s.", "r²SCAN relaxation (10 atoms, 80 k-points, 6 steps): 43 s on 4 vCPUs (Intel Xeon).", "r²SCAN single point with band energies, 3 runs (10 atoms, 80 k-points): from 11 s (bands at 15 k-points) to 21 s (bands at 61 k-points) on 4 vCPUs (Intel Xeon), summing to 48 s.", "r²SCAN+SOC single point with band energies (10 atoms, 4×4×4 k-mesh, bands at 10 k-points): 80 s on 4 vCPUs (Intel Xeon).", "Together these used 16 vCPU-minutes."]}}